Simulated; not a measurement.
{"formula": "Ga2Te2Se", "space_group": "Cc", "property": "surface energy and band edges", "of": {"face": "(1 1 0)", "terminations": ["half a plane of Ga, with Te at 0.71 Å beneath it as cut", "half a plane of Ga, with Te at 0.28 Å beneath it as cut"]}, "method": {"name": "r²SCAN+rVV10 on a slab, with HSE06 for the band edges that are marked so", "program": "dft", "known_error": "We haven't tested such a face's values against measurement."}, "notes": ["The cut leaves half of one plane on each side, and a face that ends in a whole plane can have very different values.", "The cut breaks 5.0 Ga–Te (2.64 to 2.68 Å) and 1.0 Ga–Se (2.35 Å) bonds per nm², for the two new faces together.", "The slab's two sides differ, so its energy and stress are their means, and any pair of numbers is in the order of the terminations.", "The slab is bare and stoichiometric. A learned potential (PET-OMat) chose its cut and starting positions, from which r²SCAN+rVV10 relaxed it, with its middle held. A reconstruction may have been missed.", "The remaining notes are on the crystal's structure and ground state.", "The gap in r²SCAN+rVV10 is typically 20 to 30% too narrow, by our tests.", "With spin–orbit coupling a gap in r²SCAN+rVV10 is usually too narrow, so it needn't be nearer the real one than the gap without."], "caution": "Some of these results are doubtful; see the notes after them.", "structure": {"cell": {"a": 12.297, "b": 7.06, "c": 7.907, "beta": 120.76}, "sites": [["Ga", "4a", 0, 0.057, 0], ["Ga", "4a", 0.1551, 0.3948, 0.4973], ["Te", "4a", 0.0133, 0.4159, 0.1093], ["Te", "4a", 0.3562, 0.3877, 0.1137], ["Se", "4a", 0.1992, 0.0888, 0.6331]], "relaxed_in": "r²SCAN+rVV10", "starting_structure": "a calculated one from the Open Quantum Materials Database", "slab": {"atoms": 80, "thickness_A": 23.5, "surface_cell": {"a": 7.91, "b": 12.81, "gamma": 97.3}}}, "values": {"mean_surface_energy_J_per_m2": 0.51, "ionisation_energy_eV": null, "electron_affinity_eV": null, "mean_tensile_surface_stress_averaged_over_directions_N_per_m": 0.1, "outer_atoms_move_out_from_slab_middle_A": [{"Ga": -1.41}, {"Ga": 0.17}]}, "ground_state": {"method": "r²SCAN+rVV10", "program": "dft", "energy_above_hull_meV_per_atom": 15, "magnetic_order": "none"}, "notes_on_the_results": {"notes": ["Once relaxed, the slab seems to have an electric field inside, which tilts its levels from one face to the other. So its levels are unreliable, and aren't given as values.", "Relaxing forms new Ga–Se bonds of 2.51 Å in place of severed ones.", "It moves Ga atoms by up to 2.2 Å, so the values are of a face that has rearranged, and may no longer end as it was cut.", "The values leave out spin–orbit coupling, which takes the crystal's gap from 1.47 to 1.29 eV, and can move both band edges.", "Another cut of this face gives 0.56 J/m², as the mean of its two sides."]}, "run_times": {"this_property": ["The learned potential PET-OMat, first guess at the structure, which DFT may not use (10 atoms): 9 s on 4 vCPUs (AMD EPYC).", "The learned potential PET-OMat, screening and relaxations of candidate slabs, 3 runs (at most 128 atoms): from 58 s (1 face) to 5.4 min (14 faces) on 16 vCPUs, summing to 7.5 min.", "r²SCAN+rVV10 single point, 31 runs: from 12 s (20 atoms, 30 k-points) to 7.1 min (100 atoms, 20 k-points, cell with vacuum) on 16 vCPUs, summing to 48 min.", "r²SCAN+rVV10 single point, 4 runs (10 atoms): from 10 s (48 k-points) to 48 s (120 k-points) on 4 vCPUs (AMD EPYC), summing to 79 s.", "r²SCAN+rVV10 relaxation in a fixed cell, 10 runs (cell with vacuum): from 29 s (30 atoms, 6 k-points, 6 steps) to 3.1 min (40 atoms, 30 k-points, 6 steps) on 16 vCPUs, summing to 18 min.", "r²SCAN+rVV10 single point with band energies, 3 runs (cell with vacuum): from 87 s (50 atoms, 12 k-points, bands at 17 k-points) to 4.0 min (80 atoms, 6 k-points, bands at 17 k-points) on 16 vCPUs, summing to 9.3 min.", "r²SCAN+rVV10 single point with band energies, 2 runs (10 atoms, bands at 1 k-point): 6 s (3×3×3 k-mesh) and 9 s (60 k-points) on 4 vCPUs (AMD EPYC).", "HSE06 single point with band energies (10 atoms, 60 k-points, bands at 3 k-points): 33 s on 16 vCPUs (AMD EPYC).", "HSE06 single point, 4 runs (cell with vacuum): from 2.0 min (30 atoms, 6 k-points) to 2.8 min (30 atoms, 9 k-points) on 16 vCPUs (AMD EPYC), summing to 9.1 min.", "Together these used 25 vCPU-hours.", "These runs were for 6 cuts of its faces together."]}}